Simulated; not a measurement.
{"formula": "SrGa4O7", "space_group": "Pmn2_1", "property": "second-order optical susceptibility", "method": {"name": "r²SCAN perturbation theory to third order, for the electrons at low frequency with the ions held", "program": "The DFT code, with our own scripts for the figures over directions", "known_error": "In our tests on 17 crystals with gaps over 1.5 eV in r²SCAN, a main entry was typically 15% from the one measured with infrared light and at worst 3 times it, in NaNO₂, and small entries were far rougher."}, "notes": ["The response has local fields but no excitons, and keeps r²SCAN's own gap, which is about 3.4 eV on its k-mesh, though a mesh can miss the band edges.", "d is half of χ⁽²⁾, in Voigt's notation with x, y and z along a, b and c. Symmetry, and Kleinman's at low frequency, gives the entries that aren't listed, and all change sign in the inverted crystal.", "A powder's d is Kurtz and Perry's root mean square over orientations, which ignores phase matching. The largest d is a size, without its sign.", "Miller's ratio is the powder's d over the cube of the mean linear susceptibility.", "The remaining notes are on the crystal's structure and ground state.", "The gap in r²SCAN is typically 20 to 30% too narrow, by our tests."], "values": {"powder_d_pm_per_V": 0.57, "largest_d_with_pump_and_harmonic_polarised_alike_pm_per_V": 0.98, "light_polarised_for_that_d": "at θ = 57° from z and φ = 0° from x", "d_pm_per_V": {"d31": -0.9, "d33": 0.3, "d32": 0.2}, "refractive_indices_for_light_polarised": {"along a": 1.778, "along b": 1.773, "along c": 1.782}, "miller_ratio_pm_per_V": 0.056}, "structure": {"cell": {"a": 13.11, "b": 5.213, "c": 4.961}, "sites": [["Sr", "2a", 0, 0.1319, 0], ["Ga", "4b", 0.1172, 0.6696, 0.4585], ["Ga", "4b", 0.2486, 0.1816, 0.4442], ["O", "2a", 0, 0.8133, 0.3396], ["O", "4b", 0.1253, 0.7394, 0.8201], ["O", "4b", 0.1277, 0.3323, 0.3628], ["O", "4b", 0.2316, 0.8429, 0.317]], "relaxed_in": "r²SCAN", "starting_structure": "a calculated one from the Alexandria database"}, "ground_state": {"method": "r²SCAN", "program": "dft", "energy_above_hull_meV_per_atom": 67, "magnetic_order": "none"}, "notes_on_the_results": {"notes": ["The remaining notes are on the crystal's structure and ground state.", "Another structure of this formula, a measured one (COD 2002229) in space group C2/c, lies 63 meV per atom below the crystal."]}, "run_times": {"this_property": ["r²SCAN DFPT Raman tensors and χ⁽²⁾ with their ground state (24 atoms, 24 k-points, 50-point k-mesh for the density and further k-points of its own for the field's response): 3.6 min on 16 vCPUs (Intel Xeon)."]}}